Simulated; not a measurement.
{"material": "amorphous SiO₂/largely crystalline HfO₂ with an oxide layer of 75% Mg and 25% B", "family": "dipole layers between amorphous silica and largely crystalline hafnia", "design": {"dopant": "Mg", "codopant": "B", "share": 25}, "added_cations_1e14_per_cm2": {"B": 1.81, "Mg": 5.44}, "method": "Learned potentials made this structure. NEP89 quenched the two films, and PET-MAD relaxed them, and then, with every mass set to 25 u, melted the middle of the stack at 5000 K, held it at 3200 K for 4.5 ps, cooled it to 1400 K in 9 ps and then to 100 K, and relaxed it. r²SCAN at 500 eV (PAW, Γ point, dipole correction) then relaxed it for up to 12 steps, towards 0.12 eV/Å. Atoms tagged 0 stayed where the potentials put them, and those tagged 2 moved as one body. The undoped stacks' and crystalline oxides' values were calculated beforehand in the DFT code, with the same PAW files. A threshold shift is the vacuum step of a blank, which is the same stack with a layer of HfO₂, less this stack's.", "check_against_measurements": "This method missed its check: for six elements, differences between mean shifts were 0.32 V off, where 0.25 was allowed and predicting no change gives 0.44. That supports a large change's direction, and not its size. The other quantities are unchecked.", "limits": "There is no silicon channel, gate metal or fixed charge, and the layer was put at the interface by hand. The potentials have no explicit long-range electrostatics. PET-MAD's energies favour large dipoles more than r²SCAN's do, so it probably exaggerates differences between layers. The slab's free faces can set its gap. The melt's height is fixed by an assumed volume for each oxide, which the added thickness mostly repeats.", "note": "This is one small glass. Its step scatters from glass to glass by 0.6 to 1.2 V, depending on the layer, so only the mean of many is a prediction. A state's shares are as the DFT code divides it among the atoms, and another division would give other shares.", "zero_of_the_shifts": "The blank only adds HfO₂ to HfO₂, which should shift nothing, yet its vacuum step lies 0.26 ± 0.05 V from that of the stack with no layer, for an unknown cause. So the zero of these shifts is unsure by about that much, and those from the blank were mostly more negative than the measured ones. This layer's mean shift is negative from the blank and positive from the stack with no layer, so the calculation doesn't show which way it moves a threshold.", "threshold_shift_of_all_cells_V": {"mean": -0.248, "standard_error": 0.075, "cells": 127, "mean_from_the_stack_with_no_layer": 0.017}, "r2SCAN": {"vacuum_step_hafnia_less_silica_eV": -1.949, "slab_gap_eV": 3.469, "highest_filled_state_shares": {"Si": 0.05, "O": 0.94, "Hf": 0.0, "Mg": 0.01, "B": 0.0}, "lowest_empty_state_shares": {"Si": 0.0, "O": 0.43, "Hf": 0.57, "Mg": 0.0, "B": 0.0}, "threshold_shift_V": -0.133, "largest_force_left_eV_per_angstrom": 0.117, "dopants": {"B": {"effective_coordination_number": 3.0, "oxygen_bond_angstrom": 1.371, "share_of_its_oxygens_on_Si": 0.17, "share_of_its_oxygens_on_Hf": 0.83}, "Mg": {"effective_coordination_number": 4.19, "oxygen_bond_angstrom": 2.031, "share_of_its_oxygens_on_Si": 0.5, "share_of_its_oxygens_on_Hf": 0.7}}, "Si_O_Si_bridges": 42, "oxygens_on_one_Si": 12, "O_O_bonds": 0}, "structure_from_the_learned_potentials": {"cell_angstrom": [10.5, 10.5, 28.0], "elements": "Si Si Si O O Si O Si O O O O O Si O Si O Si O O O Si O O Si O O O O O Si Si Si O Si Si O Si O O O O Si O Si O O O O O Si Si O O O Si Si O O O Si O O Si O O O O O O O O Hf O O O Hf O O O O O O O O O O O Hf Hf O O O O Hf O Hf Hf Hf Hf Hf O O O O Hf O Hf O Hf Hf O O O O Hf O O Hf O Hf Hf Hf O O Hf Hf O Hf Hf O O O O Hf O O O O O O O O O O O O O Mg Mg O Mg B B Mg O O Mg O O Mg", "tags": "10000010011110101010001000001111110011000001101000111111111011110110100012221221221222211111122111212121121212221121112221122111221221211122122111111111111111111", "positions_angstrom": [[3.805, 6.404, 11.758], [4.351, 6.326, 8.704], [2.448, 8.462, 7.855], [2.838, 4.144, 6.015], [7.627, 9.33, 5.157], [5.653, 1.527, 7.604], [5.058, 0.857, 8.94], [7.677, 0.293, 5.852], [6.146, 0.677, 6.285], [0.863, 4.143, 12.894], [9.309, 6.518, 11.816], [3.757, 6.504, 10.186], [4.674, 7.636, 12.47], [7.079, 5.138, 5.957], [9.248, 10.175, 11.915], [1.261, 4.443, 6.265], [1.563, 3.717, 10.371], [0.442, 7.311, 6.206], [5.019, 9.241, 10.43], [1.574, 8.473, 6.472], [0.241, 3.421, 5.464], [9.214, 2.897, 5.78], [7.749, 4.408, 11.736], [8.537, 1.519, 5.121], [8.112, 7.9, 5.787], [5.745, 7.101, 8.546], [7.882, 7.853, 7.408], [10.353, 6.924, 7.656], [9.56, 4.46, 9.899], [8.027, 1.795, 12.223], [0.154, 7.542, 9.154], [9.252, 1.126, 11.246], [4.847, 4.269, 13.458], [0.833, 6.218, 9.931], [7.291, 6.694, 8.397], [4.309, 4.074, 6.694], [6.812, 9.215, 12.497], [7.954, 2.708, 15.635], [3.362, 9.729, 8.203], [4.557, 2.524, 7.006], [8.149, 4.062, 5.396], [8.451, 0.153, 7.269], [8.473, 1.536, 8.138], [9.421, 8.282, 9.738], [4.072, 10.252, 9.55], [7.405, 5.312, 7.549], [1.429, 8.525, 9.092], [3.285, 7.091, 7.769], [7.002, 2.208, 8.208], [9.685, 7.836, 5.353], [5.265, 9.165, 12.052], [8.64, 5.427, 10.85], [7.651, 6.33, 9.925], [2.48, 6.632, 12.684], [8.271, 3.532, 14.247], [7.555, 3.242, 12.796], [2.861, 0.496, 12.162], [8.944, 1.229, 9.663], [0.073, 1.951, 11.596], [4.376, 4.826, 8.128], [1.278, 3.015, 11.838], [4.362, 4.908, 12.048], [2.903, 0.241, 10.552], [0.629, 4.665, 9.445], [0.984, 4.418, 7.884], [2.572, 2.097, 12.28], [4.324, 10.375, 12.673], [9.368, 2.627, 7.378], [10.171, 6.294, 14.375], [7.318, 6.586, 5.223], [1.026, 5.926, 5.627], [5.529, 4.662, 5.768], [1.135, 9.504, 18.683], [3.84, 6.355, 21.057], [6.327, 1.109, 22.816], [3.84, 9.854, 21.058], [6.154, 2.875, 18.453], [6.37, 6.355, 20.859], [1.123, 6.351, 20.88], [4.832, 4.512, 19.197], [6.326, 4.606, 22.813], [3.528, 1.101, 22.876], [5.15, 1.196, 19.272], [8.767, 8.103, 22.879], [1.082, 4.602, 22.836], [6.327, 8.111, 22.809], [9.097, 2.848, 21.064], [10.485, 9.065, 17.018], [6.153, 10.055, 18.645], [4.079, 6.575, 18.603], [6.629, 3.388, 16.354], [10.312, 4.621, 19.315], [2.336, 7.792, 18.468], [6.369, 9.862, 20.855], [2.379, 6.352, 22.459], [5.017, 9.923, 16.971], [0.715, 6.333, 18.683], [3.43, 7.028, 14.545], [10.214, 1.1, 21.359], [9.024, 0.123, 16.932], [7.62, 9.853, 22.444], [2.461, 5.235, 18.635], [1.124, 9.853, 20.878], [3.827, 2.713, 17.51], [1.186, 2.818, 18.047], [2.379, 2.851, 22.459], [7.808, 3.791, 18.767], [10.212, 4.6, 21.362], [5.131, 8.214, 19.193], [7.62, 6.353, 22.446], [2.379, 9.852, 22.46], [9.096, 9.851, 21.062], [7.614, 9.222, 17.372], [0.467, 0.809, 15.953], [6.372, 2.851, 20.856], [9.57, 2.912, 18.544], [2.511, 5.341, 15.197], [4.918, 6.553, 16.863], [7.62, 2.849, 22.445], [3.527, 8.102, 22.876], [4.958, 4.605, 21.34], [2.812, 3.339, 19.049], [9.44, 7.394, 15.754], [1.124, 2.846, 20.877], [3.842, 2.854, 21.06], [0.99, 9.757, 14.78], [2.231, 1.615, 16.673], [1.861, 8.027, 15.117], [4.957, 8.106, 21.338], [4.96, 1.104, 21.339], [3.061, 10.484, 15.624], [1.083, 8.104, 22.836], [8.766, 4.599, 22.877], [7.564, 6.844, 15.843], [10.213, 8.102, 21.361], [7.422, 1.192, 18.07], [9.976, 0.802, 18.772], [9.436, 9.289, 14.729], [1.084, 1.104, 22.836], [8.77, 1.099, 22.878], [9.284, 2.94, 16.562], [9.097, 6.352, 21.067], [3.526, 4.604, 22.874], [10.302, 8.008, 19.331], [5.985, 3.166, 13.169], [1.714, 10.23, 13.017], [2.358, 0.446, 18.305], [5.188, 5.578, 14.351], [8.106, 10.419, 13.541], [6.297, 5.357, 15.938], [10.402, 6.016, 16.927], [8.569, 8.397, 11.398], [4.183, 9.731, 15.895], [2.691, 4.001, 14.965], [0.367, 4.707, 15.313], [4.582, 8.658, 15.109], [3.749, 3.444, 14.318], [0.523, 6.043, 12.63], [1.702, 3.199, 15.43], [7.955, 1.089, 15.302], [6.166, 8.133, 16.35]]}, "structure_after_r2SCAN": {"cell_angstrom": [10.5, 10.5, 28.0], "elements": "Si Si Si O O Si O Si O O O O O Si O Si O Si O O O Si O O Si O O O O O Si Si Si O Si Si O Si O O O O Si O Si O O O O O Si Si O O O Si Si O O O Si O O Si O O O O O O O O Hf O O O Hf O O O O O O O O O O O Hf Hf O O O O Hf O Hf Hf Hf Hf Hf O O O O Hf O Hf O Hf Hf O O O O Hf O O Hf O Hf Hf Hf O O Hf Hf O Hf Hf O O O O Hf O O O O O O O O O O O O O Mg Mg O Mg B B Mg O O Mg O O Mg", "tags": "10000010011110101010001000001111110011000001101000111111111011110110100012221221221222211111122111212121121212221121112221122111221221211122122111111111111111111", "positions_angstrom": [[3.832, 6.336, 11.738], [4.351, 6.326, 8.704], [2.448, 8.462, 7.855], [2.838, 4.144, 6.015], [7.627, 9.33, 5.157], [5.653, 1.527, 7.604], [5.077, 0.843, 8.942], [7.677, 0.293, 5.852], [6.146, 0.677, 6.285], [0.888, 4.071, 12.914], [9.305, 6.431, 11.815], [3.747, 6.476, 10.178], [4.7, 7.575, 12.444], [7.079, 5.138, 5.957], [9.295, 10.086, 11.884], [1.261, 4.443, 6.265], [1.555, 3.669, 10.38], [0.442, 7.311, 6.206], [5.039, 9.205, 10.414], [1.574, 8.473, 6.472], [0.241, 3.421, 5.464], [9.214, 2.897, 5.78], [7.769, 4.316, 11.699], [8.537, 1.519, 5.121], [8.112, 7.9, 5.787], [5.745, 7.101, 8.546], [7.882, 7.853, 7.408], [10.353, 6.924, 7.656], [9.564, 4.429, 9.865], [8.051, 1.691, 12.192], [0.172, 7.5, 9.159], [9.285, 1.044, 11.225], [4.903, 4.176, 13.398], [0.853, 6.176, 9.94], [7.291, 6.694, 8.397], [4.309, 4.074, 6.694], [6.828, 9.146, 12.488], [8.065, 2.578, 15.584], [3.362, 9.729, 8.203], [4.557, 2.524, 7.006], [8.149, 4.062, 5.396], [8.451, 0.153, 7.269], [8.473, 1.536, 8.138], [9.42, 8.195, 9.757], [4.096, 10.231, 9.541], [7.405, 5.312, 7.549], [1.435, 8.497, 9.101], [3.285, 7.091, 7.769], [7.002, 2.208, 8.208], [9.685, 7.836, 5.353], [5.284, 9.11, 12.034], [8.631, 5.369, 10.824], [7.627, 6.282, 9.926], [2.522, 6.531, 12.679], [8.32, 3.418, 14.195], [7.588, 3.141, 12.747], [2.89, 0.439, 12.15], [8.968, 1.199, 9.651], [0.091, 1.882, 11.607], [4.376, 4.826, 8.128], [1.292, 2.947, 11.845], [4.4, 4.838, 12.004], [2.926, 0.21, 10.544], [0.638, 4.627, 9.444], [0.984, 4.418, 7.884], [2.591, 2.036, 12.285], [4.348, 10.313, 12.664], [9.368, 2.627, 7.378], [10.274, 6.248, 14.33], [7.318, 6.586, 5.223], [1.026, 5.926, 5.627], [5.529, 4.662, 5.768], [1.298, 9.337, 18.626], [4.022, 6.196, 21.009], [6.509, 0.95, 22.768], [4.022, 9.696, 21.01], [6.33, 2.722, 18.404], [6.552, 6.196, 20.811], [1.305, 6.192, 20.832], [5.006, 4.346, 19.146], [6.508, 4.447, 22.765], [3.71, 0.942, 22.829], [5.298, 1.045, 19.226], [8.949, 7.944, 22.831], [1.264, 4.443, 22.788], [6.509, 7.952, 22.761], [9.279, 2.689, 21.016], [10.616, 8.946, 16.976], [6.285, 9.897, 18.592], [4.232, 6.406, 18.567], [6.749, 3.246, 16.322], [10.472, 4.48, 19.272], [2.496, 7.636, 18.418], [6.551, 9.703, 20.807], [2.561, 6.193, 22.412], [5.14, 9.794, 16.934], [0.883, 6.166, 18.624], [3.517, 6.918, 14.518], [10.396, 0.941, 21.311], [9.151, 0.008, 16.892], [7.802, 9.694, 22.396], [2.627, 5.064, 18.606], [1.306, 9.694, 20.83], [3.946, 2.567, 17.428], [1.335, 2.685, 18.008], [2.561, 2.692, 22.411], [7.975, 3.647, 18.718], [10.394, 4.441, 21.314], [5.29, 8.053, 19.146], [7.802, 6.194, 22.398], [2.561, 9.693, 22.412], [9.278, 9.692, 21.014], [7.747, 9.081, 17.315], [0.568, 0.685, 15.904], [6.554, 2.692, 20.808], [9.737, 2.775, 18.497], [2.604, 5.239, 15.184], [5.042, 6.401, 16.823], [7.802, 2.69, 22.397], [3.709, 7.943, 22.828], [5.14, 4.446, 21.292], [2.982, 3.161, 18.996], [9.539, 7.272, 15.749], [1.306, 2.687, 20.829], [4.024, 2.694, 21.012], [1.06, 9.627, 14.747], [2.34, 1.489, 16.608], [1.975, 7.93, 15.1], [5.139, 7.947, 21.29], [5.142, 0.946, 21.291], [3.182, 10.356, 15.586], [1.265, 7.945, 22.788], [8.948, 4.44, 22.829], [7.674, 6.687, 15.807], [10.395, 7.944, 21.314], [7.557, 1.04, 18.02], [10.109, 0.668, 18.732], [9.517, 9.168, 14.701], [1.266, 0.945, 22.788], [8.952, 0.94, 22.83], [9.392, 2.787, 16.514], [9.279, 6.193, 21.019], [3.708, 4.445, 22.826], [10.474, 7.843, 19.28], [6.02, 3.058, 13.104], [1.752, 10.145, 12.988], [2.468, 0.322, 18.252], [5.283, 5.472, 14.293], [8.17, 10.314, 13.52], [6.398, 5.215, 15.872], [10.533, 5.884, 16.88], [8.56, 8.31, 11.408], [4.299, 9.6, 15.861], [2.781, 3.898, 14.946], [0.488, 4.625, 15.193], [4.704, 8.524, 15.085], [3.828, 3.348, 14.28], [0.561, 5.97, 12.559], [1.789, 3.093, 15.402], [8.057, 0.968, 15.262], [6.29, 7.987, 16.314]]}, "run_times": ["melt and quench of 2 cells with the learned potential PET-MAD, 64 runs (161 atoms): 2,740 to 5,607 s each on 4 vCPUs (AMD EPYC, Intel Xeon).", "r²SCAN relaxation, 128 runs (161 atoms): 110 to 922 s each on 16 vCPUs (AMD EPYC, Intel Xeon).", "HSE06 single point, 4 runs (161 atoms): 529 to 701 s each on 16 vCPUs (AMD EPYC, Intel Xeon)."]}